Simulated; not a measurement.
{"formula": "Ca3Mn2Si3O12", "space_group": "I4_1/a", "property": "refractive index and optical absorption", "method": {"name": "r²SCAN+U by independent particles, moved to HSE06's gap, without excitons, local fields, phonons or spin–orbit coupling", "program": "dft", "known_error": "We have no test on magnets, and in our tests on 54 other crystals with direct gaps over 1.2 eV, it missed the refractive index measured below the gap by 3% on average."}, "notes": ["The onsets share the error of HSE06's gap. In our tests on 44 magnetic insulators of 3d metals, HSE06 missed the measured gap, mostly an edge of absorption, by 0.7 eV on average, and was usually too wide.", "The remaining notes are on the crystal's structure and ground state.", "In our tests on oxides, the gap in r²SCAN with a U missed measured ones by 0.5 eV on average, and was about as often too wide as too narrow.", "r²SCAN+U can choose the wrong magnetic order, or give one to a crystal that really has none.", "With a U, an order of the d orbitals can distort a crystal far more than it really does."], "caution": "Some of these results are doubtful; see the notes after them.", "values": {"refractive_index_at_long_wavelengths": 1.85, "electronic_permittivity": 3.4, "refractive_index_at_589_nm": 1.89, "refractive_index_at_589_nm_by_polarisation": {"across c": 1.89, "along c": 1.88}, "birefringence_at_long_wavelengths": 0.01, "birefringence_at_589_nm": 0.013, "abbe_number": 21, "onset_of_direct_absorption_at_1_per_μm_eV": 2.99, "onset_above_band_gap_eV": 0.01, "onset_of_direct_absorption_at_10_per_μm_eV": 4.42, "direct_absorption_at_589_nm_per_μm": 0, "efficiency_of_an_ideal_solar_cell_0.5_μm_thick_by_direct_absorption_percent": 3.0}, "structure": {"origin_choice": 2, "cell": {"a": 12.058, "c": 12.099}, "sites": [["Ca", "8e", 0, 0.25, 0.3726], ["Ca", "16f", 0.1251, 0.0025, 0.7502], ["Mn", "8c", 0, 0, 0], ["Mn", "8d", 0, 0, 0.5], ["Si", "4a", 0, 0.25, 0.125], ["Si", "4b", 0, 0.25, 0.625], ["Si", "16f", 0.1251, 0.4959, 0.7588], ["O", "16f", 0.0377, 0.4478, 0.8534], ["O", "16f", 0.0411, 0.0469, 0.3337], ["O", "16f", 0.0447, 0.1528, 0.0407], ["O", "16f", 0.0501, 0.3434, 0.5386], ["O", "16f", 0.1472, 0.0424, 0.5418], ["O", "16f", 0.1658, 0.4638, 0.0583]], "relaxed_in": "r²SCAN+U (U = 1.7 eV on Mn)", "starting_structure": "a calculated one from the Materials Project"}, "ground_state": {"method": "r²SCAN+U", "program": "dft", "energy_above_hull_meV_per_atom": 5, "magnetic_order": "antiferromagnetic"}, "notes_on_the_results": {"notes": ["Every transition is moved up by 1.54 eV, which makes the least direct gap 2.97 eV, as in HSE06. That is also its band gap.", "The transition across r²SCAN+U's least direct gap, at Γ, is forbidden or nearly so: its Kane energy 2|p|²/m is under 0.01 eV. No transition at that point up to 3.0 eV higher has a mean Kane energy of 1 eV.", "The polarisations' onsets lie close together: their spread, from where one reaches 1 per μm to where all do, is 0.03 eV.", "Up to 10 eV, the mean ε₂, smoothed by 0.1 eV, has peaks of 0.64 at 3.1 eV, 1.7 at 4.7 eV, 1.8 at 6.8 eV and 2.0 at 7.7 eV.", "Sunlight (AM1.5G) offers 2.0 mA/cm² above the band gap of 2.97 eV, of which a film 500 nm thick on a mirror, with no reflection at its front, absorbs 1.2. With only the radiative loss of a perfect absorber with that gap, a film's efficiency would be 3.0%. That is as uncertain as the absorption near the edge.", "The shift exceeds the gap that it corrects, so the strength of the absorption near the edge is uncertain. Where that absorption is strong, the index is uncertain too, even at long wavelengths. In a magnet one shift for all transitions is crude, and those within an ion's own shell, which colour many such crystals, are missing.", "The remaining notes are on the crystal's structure and ground state.", "The crystal's relaxation began in space group Ia-3d with 80 atoms in the primitive cell, and didn't keep that symmetry."]}, "run_times": {"this_property": ["HSE06 single point with band energies (80 atoms, 4 k-points, bands at 4 k-points, spin-polarised): 89 s on 32 vCPUs (AMD EPYC).", "r²SCAN+U single point with independent-particle optics (80 atoms, 45 k-points, 592 bands, k·p interpolation between the k-points, spin-polarised): 5.5 min on 16 vCPUs (AMD EPYC).", "r²SCAN+U single point with independent-particle optics (80 atoms, 45 k-points, 1 k-point for the optics, 197 empty bands, spin-polarised): 4.2 min on 16 vCPUs (AMD EPYC).", "Together these used 3.4 vCPU-hours."]}}